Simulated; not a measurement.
{"material": "amorphous W₆₂Ta₂₇Ni₁₁", "nominal_atomic_percent": {"Ni": 11.0, "Ta": 27.0, "W": 62.0}, "how_its_cells_were_made": "The learned potential PET-MAD-S 1.6 cooled 6 melts of about 100 atoms (starting temperature 3000 to 3600 K) at 24 to 210 K/ps, with its pressure corrected to DFT's, to 45% of their starting temperature, and then to 300 K in a few ps. VASP, in r²SCAN at one k-point, without spin, then relaxed each glass's atoms and volume at 0 K. So fast a quench leaves more disorder than a real glass has, and the composition may really crystallise or unmix.", "cell": "Number 4 of 6. One cell's values scatter about the glass's.", "atoms_in_the_cell": {"Ni": 11, "Ta": 28, "W": 64}, "structure": {"method": "A learned potential's quench, relaxed in r²SCAN by VASP.", "cubic_cell_side_angstrom": 11.899, "positions_angstrom": {"Ni": [[8.39, 4.15, 1.94], [0.37, 6.25, 10.8], [10.68, 2.48, 7.51], [6.15, 7.5, 3.65], [8.07, 6.38, 2.35], [6.03, 10.85, 11.82], [4.52, 9.28, 6.27], [10.05, 9.85, 10.74], [2.18, 7.26, 4.17], [3.92, 9.08, 3.97], [5.64, 10.31, 9.35]], "Ta": [[8.59, 0.74, 7.11], [3.9, 7.41, 1.98], [2.28, 9.22, 0.04], [6.32, 0.25, 2.42], [2.37, 8.09, 7.07], [5.23, 5.54, 10.21], [7.38, 8.52, 10.69], [3.62, 4.48, 0.73], [11.44, 0.35, 6.16], [3.91, 11.68, 10.72], [5.68, 5.15, 2.85], [1.36, 11.2, 7.88], [10.72, 4.58, 9.63], [2.57, 1.71, 5.71], [4.37, 3.25, 7.95], [0.87, 0.29, 3.68], [1.61, 9.3, 2.79], [1.9, 2.57, 2.46], [9.0, 10.16, 5.84], [4.46, 6.82, 5.28], [9.68, 7.13, 6.88], [2.08, 5.08, 5.82], [10.57, 11.33, 8.69], [2.76, 6.87, 10.71], [10.07, 7.39, 9.95], [11.23, 9.85, 4.35], [8.79, 4.52, 7.27], [2.03, 11.7, 1.21]], "W": [[9.12, 8.19, 0.85], [10.15, 0.63, 3.87], [11.67, 8.43, 0.21], [8.59, 7.94, 4.16], [8.76, 10.38, 3.03], [0.55, 8.82, 9.48], [9.48, 3.15, 11.67], [11.45, 9.22, 7.13], [11.09, 10.7, 1.5], [6.52, 10.72, 7.0], [11.32, 4.83, 6.37], [6.93, 7.99, 6.26], [2.99, 4.97, 3.28], [4.3, 10.27, 1.65], [3.07, 9.66, 9.25], [3.58, 11.84, 3.71], [5.93, 1.11, 8.72], [0.57, 6.38, 8.17], [7.35, 5.4, 5.04], [4.53, 2.58, 3.17], [11.81, 2.05, 9.94], [4.64, 2.7, 10.57], [2.19, 4.31, 9.93], [1.9, 10.25, 5.37], [7.8, 6.52, 8.85], [1.37, 6.55, 1.4], [0.15, 2.79, 4.92], [9.37, 2.83, 5.21], [6.28, 10.0, 4.41], [4.0, 11.43, 7.36], [0.45, 4.01, 0.25], [7.03, 2.91, 3.76], [6.69, 9.02, 1.82], [7.67, 0.54, 4.69], [4.79, 4.02, 5.36], [4.79, 8.73, 11.23], [6.02, 5.42, 7.38], [4.39, 1.31, 0.99], [2.18, 2.04, 11.58], [8.95, 2.07, 9.29], [8.48, 9.27, 8.28], [8.71, 1.38, 1.75], [0.78, 11.44, 10.69], [10.0, 0.48, 11.23], [3.41, 5.79, 7.97], [7.1, 1.3, 11.35], [5.15, 7.95, 8.4], [10.86, 7.74, 2.74], [8.17, 5.55, 11.43], [6.37, 3.42, 0.72], [2.64, 1.47, 8.95], [11.68, 1.43, 1.01], [10.53, 5.76, 0.91], [1.2, 3.25, 7.73], [0.05, 7.32, 5.3], [6.92, 2.78, 6.69], [7.86, 11.32, 9.72], [9.82, 5.3, 4.14], [5.27, 1.14, 5.5], [0.38, 5.16, 3.43], [10.66, 3.25, 2.52], [6.09, 6.68, 0.62], [7.09, 3.75, 9.66], [8.35, 10.78, 0.52]]}}, "density": {"method": "The volume that VASP's r²SCAN gave after the learned potential's quench.", "known_error": "Against 31 measured amorphous metals it was 3% high on average, and its root-mean-square error in a change was 9%.", "g_per_cm3": 17.2}, "resistivity": {"method": "Calculated by the Kubo–Greenwood formula, in r²SCAN without spin, by our plane-wave PAW DFT code, at 500 eV on a shifted 3×3×3 mesh. The formula's delta function is broadened to a half-width of 0.1 eV at 1/e of its height. The conductivity is averaged over the axes. The structure is VASP's relaxed one, with no thermal motion, so the temperature enters only by the Fermi function. Spin–orbit coupling, localisation beyond the cell, and a real sample's impurities, voids and surfaces are left out.", "known_error": "It narrowly missed our bar on 93 measured amorphous metals with under 40% of Mn, Fe and Co. It was about 10% low on average, and the root-mean-square error of the logarithm was 26% (32% among films), against 53% for one constant. By a split made afterwards, the 71 that are based on transition metals give 21% against 28%, with 83% of clearly different pairs in the right order, where our bar is 85%. All ten that measure over 300 µΩ cm came out at 0.4 to 0.7 of that. Only one of the 93 held nitrogen, and none was a boride or phosphide of an early transition metal.", "cautions": ["Some of these results are doubtful; see the notes after them."], "at_300_k_microohm_cm": 142.0, "at_other_broadenings_microohm_cm": {"0.05 eV": 157.0, "0.2 eV": 137.0, "0.4 eV": 133.0}, "notes_on_the_results": {"cautions": ["In this cell, the program found no broadening at which the conductivity is level at 300 K.", "Among the checked alloys that were calculated at 100 to 200 µΩ cm, one constant did as well as this method (22%), so a small difference from another such alloy may not be real."]}}, "density_of_states": {"method": "Our sums over the same levels, in r²SCAN without spin, by our plane-wave PAW DFT code, each broadened by exp(−x²/s²) with s = 0.15 eV, and counting both spins.", "known_error": "It wasn't checked against measurements. A measured Sommerfeld coefficient is larger than the bare one, by the electrons' coupling to vibrations and spins.", "at_the_fermi_level_per_ev_and_atom": 0.75}, "run_times": ["r²SCAN ground state and Kubo–Greenwood sums in our DFT code (103 atoms): 416 s on 16 vCPUs (AMD EPYC)."]}